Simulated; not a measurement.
{"formula": "BaSr4InAl5", "space_group": "P-6m2", "property": "magnetic ground state among collinear orders", "method": {"name": "r²SCAN", "program": "dft", "known_error": "On metals with no moment on V to Ni or in an f shell in our tests, it told rightly whether a magnet has a net moment or is an antiferromagnet in 4 of 7, gave moments to 7 of 18 that have no magnetic order, and made weak magnets' moments several times too large. Its competing phases and elements may have used any of our builds. Put on one zero, their energies agreed within 0.13 meV per atom in nine of ten, but about one magnetic run in fifty ended in another state."}, "notes": ["The moments are spins alone, and a site's is that within a sphere whose radius is about 0.4 of its atom's shortest bond."], "caution": "Some of these results are doubtful; see the notes after them.", "structure": {"cell": {"a": 5.894, "c": 11.037}, "sites": [["Ba", "1a", 0, 0, 0], ["Sr", "2h", "1/3", "2/3", 0.3329], ["Sr", "2i", "2/3", "1/3", 0.2003], ["In", "1c", "1/3", "2/3", 0], ["Al", "2g", 0, 0, 0.3132], ["Al", "3k", 0.8266, 0.1734, 0.5]], "relaxed_in": "r²SCAN", "starting_structure": "a calculated one from the Open Quantum Materials Database"}, "values": {"magnetic_order": "ferromagnetic", "kind_of_order_is_decided_in_this_method": false, "net_moment_μB_per_formula_unit": 0.34, "magnetisation_T": 0.012, "site_moments_μB": {"Ba": 0.03, "In": 0.1}, "spin_polarisation_at_fermi_level_percent": -6, "list_of_orders": [{"order": "spins opposed in all of the In–In pairs at 11.07 Å", "energy_meV_per_magnetic_atom": -0.1}, {"order": "parallel spins", "energy_meV_per_magnetic_atom": 0}, {"order": "no moments", "energy_meV_per_magnetic_atom": 13.9}]}, "ground_state": {"method": "r²SCAN", "program": "dft", "energy_above_hull_meV_per_atom": 17}, "notes_on_the_results": {"notes": ["By their coarse meshes of k-points, the list's energies can be several meV off.", "The polarisation is averaged over about 0.1 eV, and is negative since it favours the minority spin.", "The magnetic order is undecided, since the lowest states are too close to rank with confidence. One of them has no moments, and the values are for another. DFT often gives a metal weak moments that the real one lacks, so this one's may not be real.", "This is the lowest state found from five collinear starts. The list's distances and energies, per In, are from rougher runs with fewer k-points, on the structure relaxed from parallel spins. With the two compared states relaxed and with the full k-points, none of them lies lower. Most of the moment lies outside the spheres of the atoms that count as magnetic, so these energies aren't couplings between those atoms' spins."]}}